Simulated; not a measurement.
{"formula": "SrTeSe2", "space_group": "Pm", "property": "point defect", "of": {"defect": "Se vacancy", "site": ["Se", "2c", -0.0094, 0.25, 0.6492]}, "method": {"name": "DD-RSH-CAM supercell at one k-point, with the atoms held where r²SCAN+rVV10 left them after a search in PBEsol, and corrected for its size", "program": "VASP 6.6.1, with our DFT code for the band gap and the permittivities, and pydefect 0.10.1 for the correction", "known_error": "Seven anion vacancies' levels were 0.2 eV from measured ones on average."}, "notes": ["Charges from +2 to −2 were calculated, in a supercell of 48 atoms whose images lie 11.5 Å apart. There, at one mean-value k-point, away from Γ, VASP relaxed 18 defect structures with PBEsol, and then, with r²SCAN+rVV10, the best at each charge that the defect held. A relaxation stops, often at its first step in the second functional, once it is predicted to gain under 4 meV more in the first or 8 meV in the second, and that gain is counted. One that runs out of steps may have up to 50 meV left. The size correction (after Kumagai and Oba) uses a static permittivity of 9 to 41 by axis. Of two sites it is on the one that is lowest at a charge of 0, by 0.69 eV in PBEsol. Its other charges were started only there, and on another site its levels may differ.", "Only the nearest neighbours are listed, so longer bonds may be left out.", "The remaining notes are on the crystal's structure and ground state.", "Without spin–orbit coupling, a narrow gap in r²SCAN+rVV10 of a compound of Sb, Te, Hg or Tl can be too wide as well as too narrow.", "With spin–orbit coupling a gap in r²SCAN+rVV10 is usually too narrow, so it needn't be nearer the real one than the gap without."], "caution": "Some of these results are doubtful; see the notes after them.", "structure": {"cell": {"a": 4.434, "b": 7.746, "c": 7.077, "beta": 92.34}, "sites": [["Sr", "1a", 0, 0, 0], ["Sr", "1b", 0.0126, 0.5, 0.3013], ["Te", "1a", 0.2559, 0, 0.4734], ["Te", "1b", 0.3258, 0.5, 0.8731], ["Se", "2c", -0.0094, 0.25, 0.6492], ["Se", "2c", 0.5133, 0.2546, 0.1405]], "relaxed_in": "r²SCAN+rVV10", "starting_structure": "a calculated one from the Alexandria database"}, "values": {"host_band_gap_eV": 0.97, "stable_charges": null, "transition_levels": [{"charges": "+2/0", "above_valence_band_eV": null, "below_conduction_band_eV": null}, {"charges": "0/-2", "above_valence_band_eV": null, "below_conduction_band_eV": null}]}, "ground_state": {"method": "r²SCAN+rVV10", "program": "our DFT code", "energy_above_hull_meV_per_atom": 56, "magnetic_order": "none"}, "notes_on_the_results": {"notes": ["VASP then ran DD-RSH-CAM on three of the defect's structures and on the perfect cell, with the atoms held. Those are the states that were stable in r²SCAN or might become so, and the hybrid hasn't tested any other charge. The valence-band top is the perfect cell's highest level, moved by r²SCAN's step from its k-point to the true top, and the gap of 1.0 eV is DD-RSH-CAM's by our DFT code. These values leave out spin–orbit coupling, which narrows the ground state's gap by 0.12 eV. DD-RSH-CAM's share of exact exchange falls from 100% at short range to 9% at long range, which is the inverse of the crystal's electronic permittivity, and is half way between at 0.4 Å.", "As the Fermi level rises through the gap, the defect's charge seems to go from +2 to 0, then −2. (+2/0) isn't settled, and came out 0.20 eV above the valence-band top and 0.77 eV below the conduction-band bottom. It takes more than one electron at once, and there the charge +1 lies at most 0.20 eV higher (which is what a free hole adds to the charge of 0), so the size of any negative U isn't known. (0/−2) isn't settled: at a charge of −1, its hole might trap itself in so polar a crystal, and no distortion that would trap it was calculated. Whatever that state's energy, the charges 0 and −2 cross 0.75 eV above the valence-band top and 0.22 eV below the conduction-band bottom. The charge of 0 may not be stable at all, since the state at a charge of −1 may lie lower.", "Counting from the valence-band top, the study from r²SCAN+rVV10's energies, in HSE06's gap of 0.9 eV, has (+2/0) at 0.04 eV; (0/−2) unsettled at 0.64 eV. That puts (+2/0) 0.90 eV below HSE06's conduction-band bottom.", "At a charge of 0, its 2 nearest Te (at first 2.61 to 2.88 Å away) move by up to 0.3 Å inwards, and its 2 nearest Sr (at first 3.14 Å away) move about 0.05 Å outwards. At a charge of −2, one Te atom nearby moves 1.1 Å, and then has 1 Se at 2.63 Å, while one other Te atom moves 1.0 Å towards the site. At a charge of +2, its 2 nearest Te (at first 2.61 to 2.88 Å away) move by 0.1 to 0.4 Å outwards, and its 2 nearest Sr (at first 3.14 Å away) move about 0.1 Å outwards.", "That near the valence-band top, and at so high a charge, (+2/0) may not lie in the gap at all, given the error of the correction for the cell's size."]}, "run_times": {"this_property": ["Our DFT code, r²SCAN DFPT permittivity and Born charges with their ground state (8 atoms, 90 k-points, 420-point k-mesh for the density and further k-points of its own for the field's response): 77 s on 16 vCPUs (AMD EPYC).", "Our DFT code, RPA@r²SCAN dielectric matrix at one q-point with its ground state (8 atoms, 2 k-points, 1,013 empty bands, 150 eV screening cutoff): 10 s on 16 vCPUs (AMD EPYC).", "Our DFT code, DD-RSH-CAM single point (8 atoms, 72 k-points): 1.9 min on 16 vCPUs (AMD EPYC).", "Our DFT code, DD-RSH-CAM's screened stand-in single point with band energies (8 atoms, 72 k-points, bands at 4 k-points): 2.2 min on 16 vCPUs (AMD EPYC).", "Our DFT code, r²SCAN single point, 2 runs (8 atoms): 14 s (45 k-points) and 21 s (168 k-points) on 4 vCPUs (AMD EPYC).", "Our DFT code, r²SCAN single point with band energies (8 atoms, 90 k-points, bands at 176 k-points): 17 s on 16 vCPUs (AMD EPYC).", "Our DFT code, r²SCAN single point with band energies, 2 runs (8 atoms, 90 k-points): 19 s (bands at 20 k-points) and 25 s (bands at 30 k-points) on 4 vCPUs (AMD EPYC).", "Our DFT code, HSE06 single point with band energies (8 atoms, 72 k-points, bands at 4 k-points): 2.3 min on 16 vCPUs (AMD EPYC).", "Our DFT code, r²SCAN single point with band energies (8 atoms, 84 k-points, bands at 4 k-points): 17 s on 4 vCPUs (Intel Xeon).", "Our DFT code, r²SCAN DFPT Γ-point phonons, permittivity and Born charges with their ground state (8 atoms, 90 k-points, 420-point k-mesh for the density and further k-points of its own for the field's response): 90 s on 16 vCPUs (AMD EPYC).", "pydefect, finite-size charge corrections, 19 runs: 2 s each on 4 vCPUs (AMD EPYC), summing to 38 s.", "Its runs, timed or not, include those on the perfect crystal, and the semilocal search for the defect's structures."]}}